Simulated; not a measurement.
{"formula": "NaCl", "space_group": "Fm-3m", "property": "relaxed structure and ground state", "method": {"name": "rev-vdW-DF2", "program": "VASP 6.6.1", "in_general": "The crystal is relaxed with density functional theory in VASP, a plane-wave PAW code, using rev-vdW-DF2, a nonlocal van der Waals functional, with spin. DFT starts from a learned potential's guess (PET-MAD or PET-OMat) where that lies near the starting structure, and from the starting structure too where the guess goes far. A few collinear magnetic orders are tried wherever a moment survives, and the relaxation keeps the starting symmetry unless such an order lowers it. All this is at 0 K, for perfectly ordered crystals, without zero-point energy, spin–orbit coupling or a Hubbard U. VASP gives the energies, forces and stresses, and our own optimiser moves the atoms and the cell, with the stress corrected for the finite cutoff."}, "values": {"volume_Å3_per_atom": 22.19, "density_g_per_cm3": 2.19, "formation_energy_eV_per_atom": -1.979, "band_gap_eV": 5.05, "least_direct_gap_eV": 5.05, "magnetic_order": "none"}, "structure": {"cell": {"a": 5.62}, "sites": [["Na", "4a", 0, 0, 0], ["Cl", "4b", 0.5, 0.5, 0.5]], "relaxed_in": "rev-vdW-DF2", "starting_structure": "a measured one from the Crystallography Open Database", "before_relaxation": {"space_group": "Fm-3m", "cell": {"a": 5.639}, "sites": [["Na", "4a", 0, 0, 0], ["Cl", "4b", 0.5, 0.5, 0.5]]}}, "measured": ["Measured at 295 K: a = 5.639 Å (Jürgens et al., Inorganic Chemistry, 2000; COD 4300180). The relaxed volume is 1.0% smaller."], "notes_on_the_results": {"notes": ["Relaxed NaCl: space group Fm-3m, 2 atoms in the primitive cell, 22.19 Å³ per atom, 2.19 g/cm³", "Neighbours: Na has 6 Cl at 2.81 Å [NaCl₆ octahedron]. Cl has 6 Na at 2.81 Å. The shortest Na–Na distance is 3.97 Å.", "Formation energy: −1.979 eV per atom, from bcc Na (space group Im-3m) and Cl₂ molecules.", "Magnetism: no moments survive from a start with parallel spins.", "Band gap (rev-vdW-DF2): 5.05 eV, direct, at Γ."]}, "run_times": {"this_calculation": ["VASP, rev-vdW-DF2 single point, 2 runs (2 atoms): 7 s (5×5×5 k-mesh, spin-polarised, light settings) and 12 s (432 k-points) on 16 vCPUs (AMD EPYC).", "The learned potential PET-OMat, finite-difference Hessian to precondition DFT's relaxation (2 atoms): 15 s on 4 vCPUs (AMD EPYC).", "VASP, rev-vdW-DF2 relaxation (2 atoms, 5×5×5 k-mesh, 3 steps): 15 s on 16 vCPUs (AMD EPYC).", "VASP, rev-vdW-DF2 single point with band energies (2 atoms, 6×6×6 k-mesh, bands at 70 k-points): 15 s on 16 vCPUs (AMD EPYC).", "Together these used 14 vCPU-minutes."]}}